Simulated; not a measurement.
{"series": "on α-cristobalite SiO₂(101) with 4.9 single silanols per nm²: first SiH₂I₂ binds at O–H and loses I as HI; and in this step HY replaces the grafted group's I with Y, releasing HI", "what_changes": "the molecule HY", "about": "These values are gathered from the members' own records, and the series may have further members that aren't given here. A pair of members is compared in the methods that have both. The methods disagree on it if two put it in opposite orders, each by more than any stated margin, and it's otherwise too close to tell if one is within that margin. Signs are counted likewise. A percentage is null where the mean size is within the margin. Agreement between methods doesn't show that they're right.", "quantities": [{"quantity": "the barrier from the lowest earlier minimum on the surface to the saddle, in eV", "methods_and_checks": [{"for": ["H₂"], "about": "Plane-wave PAW DFT on slabs in VASP 6.6.1, with no zero-point terms. A learned potential proposed the structures, r²SCAN+rVV10 converged them, and any other method is a single point on those. This sort of step missed our check against measurements. Against 4 measured apparent activation energies, of silanes with silica's OH and of water with Al–CH₃, with zero-point terms added, r²SCAN+rVV10 was off by 0.27 eV on average (31% of their mean size), and too low in 2. On the same structures the error was 0.26 eV (30%) in HSE06-D3(BJ), 0.28 eV (33%) in rev-vdW-DF2, 0.48 eV (56%) in RPBE. Of 5 differences over 0.3 eV between those cases, r²SCAN+rVV10 had the right sign in 3, and was off by 0.45 eV (55%) on average. One reference was measured in supercritical CO₂, and one is our slope through two measured rates. No barrier of a metal precursor, or on a nitride, was checked. As a rough test of energies, one molecule's ligand exchanges in r²SCAN+rVV10 released this share of a whole cycle's measured heat, which includes the film's condensation: 72% for Al₂O₃. These checks, and any counts of repeated searches, are from calculations in our DFT code, another code. On our DFT code's structures for 81 cases, VASP's barriers and energies differed from that code's by a mean 0.016 eV in r²SCAN+rVV10 (1.4% of their mean size), by 0.009 eV or less in HSE06-D3(BJ) and RPBE (under 1%), and by 0.031 eV in rev-vdW-DF2 (3%). In the 38 quickest of 64 cases that were repeated whole, r²SCAN+rVV10's values differed by a median 0.013 eV (1%). But three of those searches ended with another path or site, and had values up to fourfold, or 1.5 eV, apart. RPBE has no dispersion term, so can put a state that dispersion binds, as it does a large adsorbed molecule, far too high. The methods' agreement is therefore also counted without it. A value “on a cluster” is a hybrid's on the slab, corrected to the named method on a cluster that is cut from it, and so isn't independent of that hybrid's."}, {"for": ["H₂O₂"], "about": "Plane-wave PAW DFT on slabs in VASP 6.6.1, with no zero-point terms. A learned potential proposed the structures, r²SCAN+rVV10 converged them, and any other method is a single point on those. This sort of step missed our check against measurements. Against 4 measured apparent activation energies, of silanes with silica's OH and of water with Al–CH₃, with zero-point terms added, r²SCAN+rVV10 was off by 0.27 eV on average (31% of their mean size), and too low in 2. On the same structures the error was 0.26 eV (30%) in HSE06-D3(BJ), 0.28 eV (33%) in rev-vdW-DF2, 0.48 eV (56%) in RPBE. Of 5 differences over 0.3 eV between those cases, r²SCAN+rVV10 had the right sign in 3, and was off by 0.45 eV (55%) on average. One reference was measured in supercritical CO₂, and one is our slope through two measured rates. No barrier of a metal precursor, or on a nitride, was checked. As a rough test of energies, one molecule's ligand exchanges in r²SCAN+rVV10 released this share of a whole cycle's measured heat, which includes the film's condensation: 72% for Al₂O₃. These checks, and any counts of repeated searches, are from calculations in our DFT code, another code. On our DFT code's structures for 81 cases, VASP's barriers and energies differed from that code's by a mean 0.016 eV in r²SCAN+rVV10 (1.4% of their mean size), by 0.009 eV or less in HSE06-D3(BJ) and RPBE (under 1%), and by 0.031 eV in rev-vdW-DF2 (3%). In the 38 quickest of 64 cases that were repeated whole, r²SCAN+rVV10's values differed by a median 0.013 eV (1%). But three of those searches ended with another path or site, and had values up to fourfold, or 1.5 eV, apart. RPBE has no dispersion term, so can put a state that dispersion binds, as it does a large adsorbed molecule, far too high. The methods' agreement is therefore also counted without it."}], "members": [{"member": "H₂", "r²SCAN+rVV10": 1.39, "CCSD(T) on a cluster": 1.71, "HSE06-D3(BJ)": 1.46, "rev-vdW-DF2": 1.39, "RPBE": 1.85, "ωB97M-V on a cluster": 1.58}, {"member": "H₂O₂", "r²SCAN+rVV10": 0.57, "HSE06-D3(BJ)": 0.73, "rev-vdW-DF2": 0.58, "RPBE": 0.9}], "agreement": {"margin": 0.03, "all methods but CCSD(T) on a cluster and RPBE and ωB97M-V on a cluster": {"on_each_member's_sign": {"agree": 2, "disagree": 0}, "on_each_pair's_order": {"agree": 1, "disagree": 0}}, "all methods": {"on_each_member's_sign": {"agree": 2, "disagree": 0}, "on_each_pair's_order": {"agree": 1, "disagree": 0}}, "HSE06-D3(BJ) against r²SCAN+rVV10": {"on_each_member's_sign": {"agree": 2, "disagree": 0}, "on_each_pair's_order": {"agree": 1, "disagree": 0}, "mean_difference": 0.115, "mean_absolute_difference_as_percent_of_the_mean_size": 11.7, "mean_absolute_difference_in_changes_between_members_as_percent_of_their_mean_size": 11.0}, "rev-vdW-DF2 against r²SCAN+rVV10": {"on_each_member's_sign": {"agree": 2, "disagree": 0}, "on_each_pair's_order": {"agree": 1, "disagree": 0}, "mean_difference": 0.005, "mean_absolute_difference_as_percent_of_the_mean_size": 0.5, "mean_absolute_difference_in_changes_between_members_as_percent_of_their_mean_size": 1.2}, "RPBE against r²SCAN+rVV10": {"on_each_member's_sign": {"agree": 2, "disagree": 0}, "on_each_pair's_order": {"agree": 1, "disagree": 0}, "mean_difference": 0.395, "mean_absolute_difference_as_percent_of_the_mean_size": 40.3, "mean_absolute_difference_in_changes_between_members_as_percent_of_their_mean_size": 15.9}}}, {"quantity": "the largest rise on the whole way from the reactants to the products, any desorption included, in eV", "methods_and_checks": [{"for": ["H₂"], "about": "Plane-wave PAW DFT on slabs in VASP 6.6.1, with no zero-point terms. A learned potential proposed the structures, r²SCAN+rVV10 converged them, and any other method is a single point on those. This sort of step missed our check against measurements. Against 4 measured apparent activation energies, of silanes with silica's OH and of water with Al–CH₃, with zero-point terms added, r²SCAN+rVV10 was off by 0.27 eV on average (31% of their mean size), and too low in 2. On the same structures the error was 0.26 eV (30%) in HSE06-D3(BJ), 0.28 eV (33%) in rev-vdW-DF2, 0.48 eV (56%) in RPBE. Of 5 differences over 0.3 eV between those cases, r²SCAN+rVV10 had the right sign in 3, and was off by 0.45 eV (55%) on average. One reference was measured in supercritical CO₂, and one is our slope through two measured rates. No barrier of a metal precursor, or on a nitride, was checked. As a rough test of energies, one molecule's ligand exchanges in r²SCAN+rVV10 released this share of a whole cycle's measured heat, which includes the film's condensation: 72% for Al₂O₃. These checks, and any counts of repeated searches, are from calculations in our DFT code, another code. On our DFT code's structures for 81 cases, VASP's barriers and energies differed from that code's by a mean 0.016 eV in r²SCAN+rVV10 (1.4% of their mean size), by 0.009 eV or less in HSE06-D3(BJ) and RPBE (under 1%), and by 0.031 eV in rev-vdW-DF2 (3%). In the 38 quickest of 64 cases that were repeated whole, r²SCAN+rVV10's values differed by a median 0.013 eV (1%). But three of those searches ended with another path or site, and had values up to fourfold, or 1.5 eV, apart. RPBE has no dispersion term, so can put a state that dispersion binds, as it does a large adsorbed molecule, far too high. The methods' agreement is therefore also counted without it. A value “on a cluster” is a hybrid's on the slab, corrected to the named method on a cluster that is cut from it, and so isn't independent of that hybrid's."}, {"for": ["H₂O₂"], "about": "Plane-wave PAW DFT on slabs in VASP 6.6.1, with no zero-point terms. A learned potential proposed the structures, r²SCAN+rVV10 converged them, and any other method is a single point on those. This sort of step missed our check against measurements. Against 4 measured apparent activation energies, of silanes with silica's OH and of water with Al–CH₃, with zero-point terms added, r²SCAN+rVV10 was off by 0.27 eV on average (31% of their mean size), and too low in 2. On the same structures the error was 0.26 eV (30%) in HSE06-D3(BJ), 0.28 eV (33%) in rev-vdW-DF2, 0.48 eV (56%) in RPBE. Of 5 differences over 0.3 eV between those cases, r²SCAN+rVV10 had the right sign in 3, and was off by 0.45 eV (55%) on average. One reference was measured in supercritical CO₂, and one is our slope through two measured rates. No barrier of a metal precursor, or on a nitride, was checked. As a rough test of energies, one molecule's ligand exchanges in r²SCAN+rVV10 released this share of a whole cycle's measured heat, which includes the film's condensation: 72% for Al₂O₃. These checks, and any counts of repeated searches, are from calculations in our DFT code, another code. On our DFT code's structures for 81 cases, VASP's barriers and energies differed from that code's by a mean 0.016 eV in r²SCAN+rVV10 (1.4% of their mean size), by 0.009 eV or less in HSE06-D3(BJ) and RPBE (under 1%), and by 0.031 eV in rev-vdW-DF2 (3%). In the 38 quickest of 64 cases that were repeated whole, r²SCAN+rVV10's values differed by a median 0.013 eV (1%). But three of those searches ended with another path or site, and had values up to fourfold, or 1.5 eV, apart. RPBE has no dispersion term, so can put a state that dispersion binds, as it does a large adsorbed molecule, far too high. The methods' agreement is therefore also counted without it."}], "members": [{"member": "H₂", "r²SCAN+rVV10": 1.39, "CCSD(T) on a cluster": 1.71, "HSE06-D3(BJ)": 1.46, "rev-vdW-DF2": 1.39, "RPBE": 1.85, "ωB97M-V on a cluster": 1.58}, {"member": "H₂O₂", "r²SCAN+rVV10": 0.57, "HSE06-D3(BJ)": 0.73, "rev-vdW-DF2": 0.58, "RPBE": 0.9}], "agreement": {"margin": 0.03, "all methods but CCSD(T) on a cluster and RPBE and ωB97M-V on a cluster": {"on_each_member's_sign": {"agree": 2, "disagree": 0}, "on_each_pair's_order": {"agree": 1, "disagree": 0}}, "all methods": {"on_each_member's_sign": {"agree": 2, "disagree": 0}, "on_each_pair's_order": {"agree": 1, "disagree": 0}}, "HSE06-D3(BJ) against r²SCAN+rVV10": {"on_each_member's_sign": {"agree": 2, "disagree": 0}, "on_each_pair's_order": {"agree": 1, "disagree": 0}, "mean_difference": 0.115, "mean_absolute_difference_as_percent_of_the_mean_size": 11.7, "mean_absolute_difference_in_changes_between_members_as_percent_of_their_mean_size": 11.0}, "rev-vdW-DF2 against r²SCAN+rVV10": {"on_each_member's_sign": {"agree": 2, "disagree": 0}, "on_each_pair's_order": {"agree": 1, "disagree": 0}, "mean_difference": 0.005, "mean_absolute_difference_as_percent_of_the_mean_size": 0.5, "mean_absolute_difference_in_changes_between_members_as_percent_of_their_mean_size": 1.2}, "RPBE against r²SCAN+rVV10": {"on_each_member's_sign": {"agree": 2, "disagree": 0}, "on_each_pair's_order": {"agree": 1, "disagree": 0}, "mean_difference": 0.395, "mean_absolute_difference_as_percent_of_the_mean_size": 40.3, "mean_absolute_difference_in_changes_between_members_as_percent_of_their_mean_size": 15.9}}}, {"quantity": "the saddle's energy from the gas, in eV", "methods_and_checks": [{"for": ["H₂"], "about": "Plane-wave PAW DFT on slabs in VASP 6.6.1, with no zero-point terms. A learned potential proposed the structures, r²SCAN+rVV10 converged them, and any other method is a single point on those. This sort of step missed our check against measurements. Against 4 measured apparent activation energies, of silanes with silica's OH and of water with Al–CH₃, with zero-point terms added, r²SCAN+rVV10 was off by 0.27 eV on average (31% of their mean size), and too low in 2. On the same structures the error was 0.26 eV (30%) in HSE06-D3(BJ), 0.28 eV (33%) in rev-vdW-DF2, 0.48 eV (56%) in RPBE. Of 5 differences over 0.3 eV between those cases, r²SCAN+rVV10 had the right sign in 3, and was off by 0.45 eV (55%) on average. One reference was measured in supercritical CO₂, and one is our slope through two measured rates. No barrier of a metal precursor, or on a nitride, was checked. As a rough test of energies, one molecule's ligand exchanges in r²SCAN+rVV10 released this share of a whole cycle's measured heat, which includes the film's condensation: 72% for Al₂O₃. These checks, and any counts of repeated searches, are from calculations in our DFT code, another code. On our DFT code's structures for 81 cases, VASP's barriers and energies differed from that code's by a mean 0.016 eV in r²SCAN+rVV10 (1.4% of their mean size), by 0.009 eV or less in HSE06-D3(BJ) and RPBE (under 1%), and by 0.031 eV in rev-vdW-DF2 (3%). In the 38 quickest of 64 cases that were repeated whole, r²SCAN+rVV10's values differed by a median 0.013 eV (1%). But three of those searches ended with another path or site, and had values up to fourfold, or 1.5 eV, apart. RPBE has no dispersion term, so can put a state that dispersion binds, as it does a large adsorbed molecule, far too high. The methods' agreement is therefore also counted without it. A value “on a cluster” is a hybrid's on the slab, corrected to the named method on a cluster that is cut from it, and so isn't independent of that hybrid's."}, {"for": ["H₂O₂"], "about": "Plane-wave PAW DFT on slabs in VASP 6.6.1, with no zero-point terms. A learned potential proposed the structures, r²SCAN+rVV10 converged them, and any other method is a single point on those. This sort of step missed our check against measurements. Against 4 measured apparent activation energies, of silanes with silica's OH and of water with Al–CH₃, with zero-point terms added, r²SCAN+rVV10 was off by 0.27 eV on average (31% of their mean size), and too low in 2. On the same structures the error was 0.26 eV (30%) in HSE06-D3(BJ), 0.28 eV (33%) in rev-vdW-DF2, 0.48 eV (56%) in RPBE. Of 5 differences over 0.3 eV between those cases, r²SCAN+rVV10 had the right sign in 3, and was off by 0.45 eV (55%) on average. One reference was measured in supercritical CO₂, and one is our slope through two measured rates. No barrier of a metal precursor, or on a nitride, was checked. As a rough test of energies, one molecule's ligand exchanges in r²SCAN+rVV10 released this share of a whole cycle's measured heat, which includes the film's condensation: 72% for Al₂O₃. These checks, and any counts of repeated searches, are from calculations in our DFT code, another code. On our DFT code's structures for 81 cases, VASP's barriers and energies differed from that code's by a mean 0.016 eV in r²SCAN+rVV10 (1.4% of their mean size), by 0.009 eV or less in HSE06-D3(BJ) and RPBE (under 1%), and by 0.031 eV in rev-vdW-DF2 (3%). In the 38 quickest of 64 cases that were repeated whole, r²SCAN+rVV10's values differed by a median 0.013 eV (1%). But three of those searches ended with another path or site, and had values up to fourfold, or 1.5 eV, apart. RPBE has no dispersion term, so can put a state that dispersion binds, as it does a large adsorbed molecule, far too high. The methods' agreement is therefore also counted without it."}], "members": [{"member": "H₂", "r²SCAN+rVV10": 1.32, "CCSD(T) on a cluster": 1.63, "HSE06-D3(BJ)": 1.36, "rev-vdW-DF2": 1.31, "RPBE": 1.85, "ωB97M-V on a cluster": 1.49}, {"member": "H₂O₂", "r²SCAN+rVV10": -0.21, "HSE06-D3(BJ)": -0.03, "rev-vdW-DF2": -0.15, "RPBE": 0.52}], "agreement": {"margin": 0.03, "all methods but CCSD(T) on a cluster and RPBE and ωB97M-V on a cluster": {"on_each_member's_sign": {"agree": 1, "disagree": 0, "too_close_to_tell": 1}, "on_each_pair's_order": {"agree": 1, "disagree": 0}}, "all methods": {"on_each_member's_sign": {"agree": 1, "disagree": 1}, "on_each_pair's_order": {"agree": 1, "disagree": 0}}, "HSE06-D3(BJ) against r²SCAN+rVV10": {"on_each_member's_sign": {"agree": 1, "disagree": 0, "too_close_to_tell": 1}, "on_each_pair's_order": {"agree": 1, "disagree": 0}, "mean_difference": 0.11, "mean_absolute_difference_as_percent_of_the_mean_size": 14.4, "mean_absolute_difference_in_changes_between_members_as_percent_of_their_mean_size": 9.2}, "rev-vdW-DF2 against r²SCAN+rVV10": {"on_each_member's_sign": {"agree": 2, "disagree": 0}, "on_each_pair's_order": {"agree": 1, "disagree": 0}, "mean_difference": 0.025, "mean_absolute_difference_as_percent_of_the_mean_size": 4.6, "mean_absolute_difference_in_changes_between_members_as_percent_of_their_mean_size": 4.6}, "RPBE against r²SCAN+rVV10": {"on_each_member's_sign": {"agree": 1, "disagree": 1}, "on_each_pair's_order": {"agree": 1, "disagree": 0}, "mean_difference": 0.63, "mean_absolute_difference_as_percent_of_the_mean_size": 82.4, "mean_absolute_difference_in_changes_between_members_as_percent_of_their_mean_size": 13.1}}}, {"quantity": "the adsorption energy, in eV", "methods_and_checks": [{"for": ["H₂"], "about": "Plane-wave PAW DFT on slabs in VASP 6.6.1, with no zero-point terms. A learned potential proposed the structures, r²SCAN+rVV10 converged them, and any other method is a single point on those. This sort of step missed our check against measurements. Against 4 measured apparent activation energies, of silanes with silica's OH and of water with Al–CH₃, with zero-point terms added, r²SCAN+rVV10 was off by 0.27 eV on average (31% of their mean size), and too low in 2. On the same structures the error was 0.26 eV (30%) in HSE06-D3(BJ), 0.28 eV (33%) in rev-vdW-DF2, 0.48 eV (56%) in RPBE. Of 5 differences over 0.3 eV between those cases, r²SCAN+rVV10 had the right sign in 3, and was off by 0.45 eV (55%) on average. One reference was measured in supercritical CO₂, and one is our slope through two measured rates. No barrier of a metal precursor, or on a nitride, was checked. As a rough test of energies, one molecule's ligand exchanges in r²SCAN+rVV10 released this share of a whole cycle's measured heat, which includes the film's condensation: 72% for Al₂O₃. These checks, and any counts of repeated searches, are from calculations in our DFT code, another code. On our DFT code's structures for 81 cases, VASP's barriers and energies differed from that code's by a mean 0.016 eV in r²SCAN+rVV10 (1.4% of their mean size), by 0.009 eV or less in HSE06-D3(BJ) and RPBE (under 1%), and by 0.031 eV in rev-vdW-DF2 (3%). In the 38 quickest of 64 cases that were repeated whole, r²SCAN+rVV10's values differed by a median 0.013 eV (1%). But three of those searches ended with another path or site, and had values up to fourfold, or 1.5 eV, apart. RPBE has no dispersion term, so can put a state that dispersion binds, as it does a large adsorbed molecule, far too high. The methods' agreement is therefore also counted without it. A value “on a cluster” is a hybrid's on the slab, corrected to the named method on a cluster that is cut from it, and so isn't independent of that hybrid's."}, {"for": ["H₂O₂"], "about": "Plane-wave PAW DFT on slabs in VASP 6.6.1, with no zero-point terms. A learned potential proposed the structures, r²SCAN+rVV10 converged them, and any other method is a single point on those. This sort of step missed our check against measurements. Against 4 measured apparent activation energies, of silanes with silica's OH and of water with Al–CH₃, with zero-point terms added, r²SCAN+rVV10 was off by 0.27 eV on average (31% of their mean size), and too low in 2. On the same structures the error was 0.26 eV (30%) in HSE06-D3(BJ), 0.28 eV (33%) in rev-vdW-DF2, 0.48 eV (56%) in RPBE. Of 5 differences over 0.3 eV between those cases, r²SCAN+rVV10 had the right sign in 3, and was off by 0.45 eV (55%) on average. One reference was measured in supercritical CO₂, and one is our slope through two measured rates. No barrier of a metal precursor, or on a nitride, was checked. As a rough test of energies, one molecule's ligand exchanges in r²SCAN+rVV10 released this share of a whole cycle's measured heat, which includes the film's condensation: 72% for Al₂O₃. These checks, and any counts of repeated searches, are from calculations in our DFT code, another code. On our DFT code's structures for 81 cases, VASP's barriers and energies differed from that code's by a mean 0.016 eV in r²SCAN+rVV10 (1.4% of their mean size), by 0.009 eV or less in HSE06-D3(BJ) and RPBE (under 1%), and by 0.031 eV in rev-vdW-DF2 (3%). In the 38 quickest of 64 cases that were repeated whole, r²SCAN+rVV10's values differed by a median 0.013 eV (1%). But three of those searches ended with another path or site, and had values up to fourfold, or 1.5 eV, apart. RPBE has no dispersion term, so can put a state that dispersion binds, as it does a large adsorbed molecule, far too high. The methods' agreement is therefore also counted without it."}], "members": [{"member": "H₂", "r²SCAN+rVV10": -0.07, "CCSD(T) on a cluster": -0.08, "HSE06-D3(BJ)": -0.09, "rev-vdW-DF2": -0.08, "RPBE": -0.01, "ωB97M-V on a cluster": -0.08}, {"member": "H₂O₂", "r²SCAN+rVV10": -0.78, "HSE06-D3(BJ)": -0.76, "rev-vdW-DF2": -0.73, "RPBE": -0.38}], "agreement": {"margin": 0.03, "all methods but CCSD(T) on a cluster and RPBE and ωB97M-V on a cluster": {"on_each_member's_sign": {"agree": 2, "disagree": 0}, "on_each_pair's_order": {"agree": 1, "disagree": 0}}, "all methods": {"on_each_member's_sign": {"agree": 1, "disagree": 0, "too_close_to_tell": 1}, "on_each_pair's_order": {"agree": 1, "disagree": 0}}, "HSE06-D3(BJ) against r²SCAN+rVV10": {"on_each_member's_sign": {"agree": 2, "disagree": 0}, "on_each_pair's_order": {"agree": 1, "disagree": 0}, "mean_difference": 0.0, "mean_absolute_difference_as_percent_of_the_mean_size": 4.7, "mean_absolute_difference_in_changes_between_members_as_percent_of_their_mean_size": 5.6}, "rev-vdW-DF2 against r²SCAN+rVV10": {"on_each_member's_sign": {"agree": 2, "disagree": 0}, "on_each_pair's_order": {"agree": 1, "disagree": 0}, "mean_difference": 0.02, "mean_absolute_difference_as_percent_of_the_mean_size": 7.1, "mean_absolute_difference_in_changes_between_members_as_percent_of_their_mean_size": 8.5}, "RPBE against r²SCAN+rVV10": {"on_each_member's_sign": {"agree": 1, "disagree": 0, "too_close_to_tell": 1}, "on_each_pair's_order": {"agree": 1, "disagree": 0}, "mean_difference": 0.23, "mean_absolute_difference_as_percent_of_the_mean_size": 54.1, "mean_absolute_difference_in_changes_between_members_as_percent_of_their_mean_size": 47.9}}}, {"quantity": "the reaction energy, in eV", "methods_and_checks": [{"for": ["H₂"], "about": "Plane-wave PAW DFT on slabs in VASP 6.6.1, with no zero-point terms. A learned potential proposed the structures, r²SCAN+rVV10 converged them, and any other method is a single point on those. This sort of step missed our check against measurements. Against 4 measured apparent activation energies, of silanes with silica's OH and of water with Al–CH₃, with zero-point terms added, r²SCAN+rVV10 was off by 0.27 eV on average (31% of their mean size), and too low in 2. On the same structures the error was 0.26 eV (30%) in HSE06-D3(BJ), 0.28 eV (33%) in rev-vdW-DF2, 0.48 eV (56%) in RPBE. Of 5 differences over 0.3 eV between those cases, r²SCAN+rVV10 had the right sign in 3, and was off by 0.45 eV (55%) on average. One reference was measured in supercritical CO₂, and one is our slope through two measured rates. No barrier of a metal precursor, or on a nitride, was checked. As a rough test of energies, one molecule's ligand exchanges in r²SCAN+rVV10 released this share of a whole cycle's measured heat, which includes the film's condensation: 72% for Al₂O₃. These checks, and any counts of repeated searches, are from calculations in our DFT code, another code. On our DFT code's structures for 81 cases, VASP's barriers and energies differed from that code's by a mean 0.016 eV in r²SCAN+rVV10 (1.4% of their mean size), by 0.009 eV or less in HSE06-D3(BJ) and RPBE (under 1%), and by 0.031 eV in rev-vdW-DF2 (3%). In the 38 quickest of 64 cases that were repeated whole, r²SCAN+rVV10's values differed by a median 0.013 eV (1%). But three of those searches ended with another path or site, and had values up to fourfold, or 1.5 eV, apart. RPBE has no dispersion term, so can put a state that dispersion binds, as it does a large adsorbed molecule, far too high. The methods' agreement is therefore also counted without it. A value “on a cluster” is a hybrid's on the slab, corrected to the named method on a cluster that is cut from it, and so isn't independent of that hybrid's."}, {"for": ["H₂O₂"], "about": "Plane-wave PAW DFT on slabs in VASP 6.6.1, with no zero-point terms. A learned potential proposed the structures, r²SCAN+rVV10 converged them, and any other method is a single point on those. This sort of step missed our check against measurements. Against 4 measured apparent activation energies, of silanes with silica's OH and of water with Al–CH₃, with zero-point terms added, r²SCAN+rVV10 was off by 0.27 eV on average (31% of their mean size), and too low in 2. On the same structures the error was 0.26 eV (30%) in HSE06-D3(BJ), 0.28 eV (33%) in rev-vdW-DF2, 0.48 eV (56%) in RPBE. Of 5 differences over 0.3 eV between those cases, r²SCAN+rVV10 had the right sign in 3, and was off by 0.45 eV (55%) on average. One reference was measured in supercritical CO₂, and one is our slope through two measured rates. No barrier of a metal precursor, or on a nitride, was checked. As a rough test of energies, one molecule's ligand exchanges in r²SCAN+rVV10 released this share of a whole cycle's measured heat, which includes the film's condensation: 72% for Al₂O₃. These checks, and any counts of repeated searches, are from calculations in our DFT code, another code. On our DFT code's structures for 81 cases, VASP's barriers and energies differed from that code's by a mean 0.016 eV in r²SCAN+rVV10 (1.4% of their mean size), by 0.009 eV or less in HSE06-D3(BJ) and RPBE (under 1%), and by 0.031 eV in rev-vdW-DF2 (3%). In the 38 quickest of 64 cases that were repeated whole, r²SCAN+rVV10's values differed by a median 0.013 eV (1%). But three of those searches ended with another path or site, and had values up to fourfold, or 1.5 eV, apart. RPBE has no dispersion term, so can put a state that dispersion binds, as it does a large adsorbed molecule, far too high. The methods' agreement is therefore also counted without it."}], "members": [{"member": "H₂", "r²SCAN+rVV10": 0.95, "HSE06-D3(BJ)": 0.96, "rev-vdW-DF2": 0.92, "RPBE": 0.69}, {"member": "H₂O₂", "r²SCAN+rVV10": -0.44, "HSE06-D3(BJ)": -0.21, "rev-vdW-DF2": -0.39, "RPBE": -0.23}], "agreement": {"margin": 0.03, "all methods but RPBE": {"on_each_member's_sign": {"agree": 2, "disagree": 0}, "on_each_pair's_order": {"agree": 1, "disagree": 0}}, "all methods": {"on_each_member's_sign": {"agree": 2, "disagree": 0}, "on_each_pair's_order": {"agree": 1, "disagree": 0}}, "HSE06-D3(BJ) against r²SCAN+rVV10": {"on_each_member's_sign": {"agree": 2, "disagree": 0}, "on_each_pair's_order": {"agree": 1, "disagree": 0}, "mean_difference": 0.12, "mean_absolute_difference_as_percent_of_the_mean_size": 17.3, "mean_absolute_difference_in_changes_between_members_as_percent_of_their_mean_size": 15.8}, "rev-vdW-DF2 against r²SCAN+rVV10": {"on_each_member's_sign": {"agree": 2, "disagree": 0}, "on_each_pair's_order": {"agree": 1, "disagree": 0}, "mean_difference": 0.01, "mean_absolute_difference_as_percent_of_the_mean_size": 5.8, "mean_absolute_difference_in_changes_between_members_as_percent_of_their_mean_size": 5.8}, "RPBE against r²SCAN+rVV10": {"on_each_member's_sign": {"agree": 2, "disagree": 0}, "on_each_pair's_order": {"agree": 1, "disagree": 0}, "mean_difference": -0.025, "mean_absolute_difference_as_percent_of_the_mean_size": 33.8, "mean_absolute_difference_in_changes_between_members_as_percent_of_their_mean_size": 33.8}}}]}